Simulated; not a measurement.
{"formula": "Zr4O", "space_group": "R-3", "property": "orbital make-up of the electronic states", "method": {"name": "r²SCAN, with Löwdin's projections of the states", "program": "our DFT code", "known_error": "In our tests on 61 crystals, our DFT code and VASP agreed within 0.05 eV on a centre and 1 point on a share nine times in ten, but another choice of orbitals often changes a share by 10 to 60% of itself, and typically moves a centre by 0.1 eV, or by 0.3 for an early metal's d and 0.7 for a metal's p."}, "notes": ["Our DFT code projects the states on free atoms' orbitals, made orthogonal by Löwdin's method, and our own script averages over energy, so counts and shares are approximate.", "A shell's centre is the mean energy of the middle 80% of its filled states, over all its element's atoms, and its marks are the means around their 10% and 90% points. Its count includes its share of the bonds, so a formally empty shell has one too.", "What a shell has below the lowest energy that is counted, as in the 2s bands of N, O and F, is left out, so its count can be short.", "Energies are from the Fermi level, and states are counted down to −12 eV. A shell may have gaps between its marks, so its centre is a mean and needn't be a level. Weight in a distant band can pull a mark far out, and the centre too.", "Densities of states are of both spins, and are converged to about 5%, except beside narrow peaks and in dips. Those at the Fermi level are averaged over about 0.1 eV, so beside a steep edge they take in its tail.", "The rest of the states lies in shells that aren't named, such as most elements' outer s, or in no orbital, as between the atoms. Most metals' empty p shells aren't projected on, so their neighbours' counts and shares take in part of that weight."], "structure": {"cell": {"a": 5.653, "c": 31.114}, "sites": [["Zr", "18f", 0.0011, 0.3302, 0.2076], ["Zr", "18f", 0.0016, 0.3427, 0.3747], ["O", "3a", 0, 0, 0], ["O", "6c", 0, 0, 0.25]], "relaxed_in": "r²SCAN", "starting_structure": "a calculated one from the Materials Project"}, "values": {"filled_shells": {"Zr 4d": {"electrons_per_atom": 2.9, "centre_eV": -1.56, "lower_mark_eV": -4.6, "upper_mark_eV": -0.5}, "O 2p": {"electrons_per_atom": 4.8, "centre_eV": -7.06, "lower_mark_eV": -7.6, "upper_mark_eV": -5.8}}, "states_at_the_fermi_level_per_eV_per_atom": 0.34, "mean_states_per_eV_per_atom_in_ranges_from_the_fermi_level": {"−1.5 to 0 eV": 0.88, "−0.3 to 0 eV": 0.42, "0 to 0.3 eV": 0.58, "0 to 1.5 eV": 0.9}, "shares_at_the_fermi_level_percent": {"Zr 4d": 88, "O 2p": 1, "the rest": 11}, "states_at_the_fermi_level_per_eV_per_atom_of_its_element": {"Zr 4d": 0.38, "O 2p": 0.013}}, "ground_state": {"method": "r²SCAN", "program": "our DFT code", "energy_above_hull_meV_per_atom": 0, "magnetic_order": "none"}, "notes_on_the_results": {"notes": ["Within 1.5 eV of the Fermi level the density of states, per eV and atom and averaged over about 0.1 eV, is highest (1.18) at −0.80 eV. It stays above half of that from −2.68 to −0.28 eV. Within 1.5 eV of the Fermi level it is lowest (0.32) at −0.05 eV."]}, "run_times": {"this_property": ["Our DFT code, r²SCAN single point with density of states (15 atoms, 8×8×8 k-mesh, 14×14×14 k-mesh for the density of states): 58 s on 16 vCPUs (AMD EPYC)."]}}